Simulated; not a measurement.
{"formula": "Eu2SiO4", "space_group": "P2_1/c", "property": "effective masses", "method": {"name": "r²SCAN without spin–orbit coupling or phonons, as the bare bands' conductivity masses, averaged over each edge's carriers at 300 K", "program": "The DFT code and BoltzTraP2 26.3.1", "known_error": "We have no test on magnets or on bands as narrow as its holes', whose masses depend strongly on the functional, and whose real carriers often hop as small polarons."}, "notes": ["A carrier's mass is the harmonic mean over directions.", "The distance to the next band is the least at one k-point, among the states within 0.1 eV of the edge.", "A density-of-states mass is that of one band with both spins which would hold as many carriers.", "Spin–orbit coupling on its heavy atoms can change the masses markedly.", "The moments are held in their order, which a real crystal may have lost at 300 K. Another order, even of nearly the same energy, can halve or double a heavy mass.", "Values are capped at 50 mₑ. A heavier mass is only rough, and the interpolation's noise can make it far too light.", "r²SCAN puts europium's filled 4f states too high, so the holes here may be theirs where a real crystal's aren't.", "Coordinates of k are in the reciprocal axes of the conventional cell.", "The remaining notes are on the crystal's structure and ground state.", "r²SCAN can make the volume of a compound of divalent Eu 5% too small.", "r²SCAN puts europium's filled 4f states too high, so the real gap may be much wider than r²SCAN's.", "r²SCAN can choose the wrong magnetic order, or give one to a crystal that really has none."], "caution": "Some of these results are doubtful; see the notes after them.", "values": {"electron_mass_mₑ": 0.49, "electron_masses_by_direction_mₑ": {"at 24° from [101]": 0.44, "at 15° from [10−1]": 0.5, "along b": 0.54}, "electron_density_of_states_mass_mₑ": 0.3, "effective_density_of_conduction_states_at_300_K_per_cm3": 4.2e+18, "conduction_bottom_at": "Γ", "distance_to_the_next_conduction_band_of_its_spin_eV": 0.51, "distance_to_the_conduction_bottom_of_the_other_spin_eV": 0.55, "hole_mass_mₑ": "over 50", "hole_masses_by_direction_mₑ": {"along b": "over 50", "along c": "over 50", "normal to the bc plane": "over 50"}, "hole_density_of_states_mass_mₑ": 37, "effective_density_of_valence_states_at_300_K_per_cm3": 5.7e+21, "valence_top_at": "near k = (0.25, 0, −0.28)", "distance_to_the_next_valence_band_of_its_spin_eV": 0.0, "distance_to_the_valence_top_of_the_other_spin_eV": "over 3"}, "structure": {"cell": {"a": 5.655, "b": 7.073, "c": 10.918, "beta": 117.53}, "sites": [["Eu", "4e", 0.0248, -0.0001, 0.3023], ["Eu", "4e", 0.3104, 0.6575, 0.5761], ["Si", "4e", 0.3401, 0.2205, 0.5816], ["O", "4e", 0.1498, 0.176, 0.1385], ["O", "4e", 0.2516, 0.1832, 0.9289], ["O", "4e", 0.2872, 0.5051, 0.0689], ["O", "4e", 0.3453, 0.7351, 0.3187]], "relaxed_in": "r²SCAN", "starting_structure": "a calculated one from the Materials Project"}, "ground_state": {"method": "r²SCAN", "program": "dft", "energy_above_hull_meV_per_atom": 0, "magnetic_order": "ferromagnetic"}, "notes_on_the_results": {"notes": ["The valence band comes within 0.02 eV of its top at Γ too.", "Holes, whose edge lies at a point near k = (0.25, 0, −0.28): 87 mₑ along b, 470 along c and 760 normal to the bc plane, with a harmonic mean of 200. Their band comes within 0.02 eV of that edge at Γ, where the gap counts as direct. Their density-of-states mass, that of one band with both spins which would hold as many carriers as all their valleys do, is 37.3 mₑ. At the edge's own wavevector, the next band of its spin lies 0.01 eV lower. Among the states within 0.1 eV of the edge, that vertical distance falls to zero. The other spin's edge lies about 4.56 eV lower.", "The gap of these bands, 0.56 eV, is well under HSE06's, 2.47, so their edges may be other states than the real ones, or have other shapes."]}, "run_times": {"this_property": ["r²SCAN single point with band energies, 7 runs (28 atoms, 108 k-points, spin-polarised): from 36 s (bands at 1 k-point) to 2.6 min (bands at 320 k-points) on 16 vCPUs (AMD EPYC), summing to 10 min.", "BoltzTraP2, band interpolation and Boltzmann transport (28 atoms, 44 bands, 263 irreducible k-points): 54 s on 4 vCPUs (AMD EPYC).", "Together these used 2.7 vCPU-hours."]}}